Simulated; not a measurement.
{"formula": "Ag2TeF6", "space_group": "P4_2/mnm", "property": "elastic stiffness", "method": {"name": "r²SCAN, from the stresses under small strains with the atoms relaxed, at 0 K", "program": "dft", "known_error": "In our tests of r²SCAN on semiconductors and insulators without moments, the bulk modulus was typically 6% from the measured one (167 crystals), and the shear modulus 4%, mostly too high (57)."}, "notes": ["The values leave out spin–orbit coupling.", "The remaining notes are on the crystal's structure and ground state.", "r²SCAN puts Cu's and Ag's filled d levels too high, so such a compound's gap is typically 1 to 2 eV too narrow, and can close."], "caution": "Some of these results are doubtful; see the notes after them.", "structure": {"cell": {"a": 5.33, "c": 10.876}, "sites": [["Ag", "4e", 0, 0, 0.3356], ["Te", "2a", 0, 0, 0], ["F", "4f", 0.2758, 0.2758, 0], ["F", "8j", 0.3163, 0.3163, 0.3567]], "relaxed_in": "r²SCAN", "starting_structure": "a calculated one from the Open Quantum Materials Database"}, "values": {"bulk_modulus_GPa": null, "shear_modulus_GPa": null, "young_modulus_GPa": null, "poisson_ratio": null, "elastically_stable": null, "elastic_constants_GPa": null, "density_g_per_cm3": 4.92}, "ground_state": {"method": "r²SCAN", "program": "dft", "energy_above_hull_meV_per_atom": 91, "magnetic_order": "none"}, "notes_on_the_results": {"notes": ["A strain of about 1% moves atoms by up to 0.26 Å, too far for the stresses to be taken as linear in it, so there are no reliable elastic constants. The crystal is very soft along that motion, or unstable. Atoms of the site F1, counting that element's sites in the structure's order, move furthest, one of them roughly along [1−10], under the strain ε₂ = −1%, ε₅ = +1.5% (x along a and y in the plane of a and b).", "A linear fit to the stresses all the same gives, in GPa, C₁₁ = 17.4, C₁₂ = 21.8, C₁₃ = 39.0, C₃₃ = 78.3, C₄₄ = 3.6, C₆₆ = 25.6 (atoms relaxed under strains of about 1%, x along a and y in the plane of a and b). By those the crystal would be mechanically unstable, but such a fit can't show that it is. These numbers may be far off, and don't count as results."]}, "run_times": {"this_property": ["r²SCAN relaxation in a fixed cell for the elastic constants, 4 runs (18 atoms, 64 k-points): from 12 s (4 steps) to 31 s (7 steps) on 16 vCPUs (AMD EPYC), summing to 81 s."]}}